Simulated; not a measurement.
{"formula": "BaCuP2O7", "space_group": "P-1", "property": "magnetic ground state among collinear orders", "method": {"name": "r²SCAN", "program": "dft", "known_error": "On insulators without a U in our tests, it told rightly whether a magnet has a net moment or is an antiferromagnet in 124 of 135, missed measured ordered moments by 0.4 μB on average, and gave an order to 9 of 22 that really have none."}, "notes": ["The moments are spins alone, and a site's is that within a sphere whose radius is about 0.4 of its atom's shortest bond.", "A label such as O1 counts that element's sites, in the structure's order."], "caution": "Some of these results are doubtful; see the notes after them.", "structure": {"cell": {"a": 5.225, "b": 7.425, "c": 7.598, "alpha": 103.08, "beta": 91.38, "gamma": 95.75}, "sites": [["Ba", "2i", 0.1946, 0.2764, 0.4268], ["Cu", "2i", 0.1803, 0.1441, 0.9018], ["P", "2i", 0.2885, 0.6885, 0.9019], ["P", "2i", 0.3106, 0.7662, 0.283], ["O", "2i", 0.0871, 0.888, 0.2949], ["O", "2i", 0.0908, 0.8325, 0.9163], ["O", "2i", 0.2184, 0.5234, 0.7499], ["O", "2i", 0.2739, 0.6205, 0.0897], ["O", "2i", 0.2983, 0.6564, 0.4275], ["O", "2i", 0.4282, 0.1189, 0.7111], ["O", "2i", 0.4368, 0.2189, 0.1012]], "relaxed_in": "r²SCAN", "starting_structure": "a measured one from the Crystallography Open Database"}, "values": {"magnetic_order": "antiferromagnetic", "kind_of_order_is_decided_in_this_method": true, "net_moment_μB_per_formula_unit": 0.0, "site_moments_μB": {"Cu": [0.72, -0.72], "O1": [0.04, -0.04], "O2": [0.05, -0.05], "O6": [0.05, -0.05], "O7": [0.05, -0.05]}, "list_of_orders": [{"order": "the ground state's order (spins opposed in none of the Cu–Cu pairs at 3.34 Å, all at 4.54 Å, all at 5.68 Å and none at 6.18 Å)", "energy_meV_per_magnetic_atom": -12.7}, {"order": "spins opposed in none of the Cu–Cu pairs at 3.34 Å, all at 4.54 Å, all at 5.68 Å and all at 6.18 Å", "energy_meV_per_magnetic_atom": -12.7}, {"order": "spins opposed in none of the Cu–Cu pairs at 3.34 Å, all at 4.54 Å, none at 5.68 Å and none at 6.18 Å", "energy_meV_per_magnetic_atom": -12.7}, {"order": "spins opposed in none of the Cu–Cu pairs at 3.34 Å, all at 4.54 Å, none at 5.68 Å and all at 6.18 Å", "energy_meV_per_magnetic_atom": -12.6}, {"order": "spins opposed in all of the Cu–Cu pairs at 3.34 Å, none at 4.54 Å, all at 5.68 Å and none at 6.18 Å", "energy_meV_per_magnetic_atom": -12.4}, {"order": "parallel spins", "energy_meV_per_magnetic_atom": 0}]}, "ground_state": {"method": "r²SCAN", "program": "dft", "energy_above_hull_meV_per_atom": 0}, "notes_on_the_results": {"notes": ["By their coarse meshes of k-points, the list's energies can be several meV off.", "Spins are parallel out to 3.34 Å, and opposed in all of the Cu–Cu pairs at 4.54 Å and in all at 5.23 Å. The spins form alternating (1 −1 0) layers, 4.4 Å apart.", "This is the lowest state found from 17 collinear starts. The list's distances and energies, per Cu, are from rougher runs with fewer k-points, on the structure relaxed from parallel spins. With the full k-points, and relaxed only where that promised a gain, this state lies 12.7 meV per Cu below parallel spins. The list leaves out further states, from −12.3 up.", "Without a U, the gap in r²SCAN of a compound with moments on an open d shell can be several times too narrow."]}}